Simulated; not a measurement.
{"formula": "La2Pd4Ge3As", "space_group": "P-4m2", "property": "relaxed structure and formation energy", "method": {"name": "r²SCAN", "program": "dft", "known_error": "On alloys and other crystals with few anions or none in our tests, it missed measured formation enthalpies by 0.05 eV per atom and volumes by 1.5% on average. Its competing phases and elements may have used any of our builds. Put on one zero, their energies agreed within 0.13 meV per atom in nine of ten, but about one magnetic run in fifty ended in another state."}, "notes": ["A learned potential took the relaxation's first steps, and DFT finished it. No distortion of lower symmetry was looked for, except any that an order of spins or orbitals brings, so the crystal may be unstable against one.", "The hull is built from a list of measured and predicted phases of these elements, in the same method. Most of those were relaxed by a learned potential and then loosely by DFT, which in a few left the potential's cell as it was.", "In our tests the cohesive energies of 22 transition metals missed by 0.4 eV per atom on average, and a compound carries its elements' errors in proportion.", "The states at the Fermi level are averaged over about 0.1 eV.", "A label such as Pd1 counts that element's sites, in the structure's order.", "Our list of phases has no other structure of this formula, so none was compared."], "structure": {"cell": {"a": 4.443, "c": 9.926}, "sites": [["La", "2g", 0, 0.5, 0.2542], ["Pd", "1a", 0, 0, 0], ["Pd", "1b", 0.5, 0.5, 0], ["Pd", "2g", 0, 0.5, 0.6223], ["Ge", "1c", 0.5, 0.5, 0.5], ["Ge", "2g", 0, 0.5, 0.8742], ["As", "1d", 0, 0, 0.5]], "relaxed_in": "r²SCAN", "before_relaxation": {"source": "a calculated one from the Alexandria database", "space_group": "P-4m2", "cell": {"a": 4.458, "c": 10.024}, "sites": [["La", "2g", 0, 0.5, 0.2534], ["Pd", "1a", 0, 0, 0], ["Pd", "1b", 0.5, 0.5, 0], ["Pd", "2g", 0, 0.5, 0.6248], ["Ge", "1c", 0.5, 0.5, 0.5], ["Ge", "2g", 0, 0.5, 0.8737], ["As", "1d", 0, 0, 0.5]]}}, "values": {"formation_energy_eV_per_atom": -0.902, "energy_above_hull_meV_per_atom": 65, "cohesive_energy_eV_per_atom": 4.78, "band_gap_eV": 0.0, "states_at_fermi_level_per_eV_per_atom": 0.63, "unenhanced_sommerfeld_coefficient_mJ_per_K2_per_mol_of_atoms": 1.48, "density_g_per_cm3": 8.44, "volume_Å3_per_atom": 19.6, "magnetic_order": "none", "dimensions_of_bonding": 3, "is_polar": false, "nearest_neighbours_Å": {"Pd–Ge": 2.5, "Pd–As": 2.53, "La–Ge": 3.3}, "neighbours": {"La": "6 Ge (2 at 3.30 and 4 at 3.39 Å), 2 As at 3.30 Å and 8 Pd (4 at 3.36 and 4 at 3.37 Å) [1 more Ge at 3.77 Å]", "Pd1 and Pd2": "4 Ge at 2.55 Å, 4 Pd at 3.14 Å and 4 La at 3.36 Å", "Pd3": "3 Ge (1 at 2.50 and 2 at 2.53 Å), 2 As at 2.53 Å and 4 La at 3.37 Å", "Ge1": "4 Pd at 2.53 Å and 4 La at 3.30 Å", "Ge2": "5 Pd (1 at 2.50 and 4 at 2.55 Å) and 4 La at 3.39 Å [1 more La at 3.77 Å]", "As": "4 Pd at 2.53 Å and 4 La at 3.30 Å"}, "lowest_mixture_of_other_formulas": [{"formula": "LaPd2Ge2", "space_group": "I4/mmm", "share_of_atoms": 0.5, "formation_energy_eV_per_atom": -0.886, "structure_is_from": "the Materials Project"}, {"formula": "Pd2Ge", "space_group": "P-62m", "share_of_atoms": 0.3, "formation_energy_eV_per_atom": -0.522, "structure_is_from": "the Materials Project"}, {"formula": "LaAs", "space_group": "Fm-3m", "share_of_atoms": 0.2, "formation_energy_eV_per_atom": -1.838, "structure_is_from": "the Materials Project"}], "energy_above_that_mixture_meV_per_atom": 65}, "notes_on_the_results": {"notes": ["The formation energy is relative to double hcp La, fcc Pd (ferromagnetic in r²SCAN, unlike the real metal; the moments lower that metal by about 10 meV per Pd atom), diamond Ge and black As (not its usual form).", "No lower state came from starting with parallel or opposed spins."]}, "run_times": {"relaxation_and_ground_state": ["The learned potential PET-MAD, first guess at the structure, which DFT may not use (10 atoms): 10 s on 4 vCPUs (AMD EPYC).", "r²SCAN single point, 11 runs (10 atoms): from 19 s (196 k-points, light settings) to 75 s (192 k-points, spin-polarised, light settings) on 4 vCPUs (Intel Xeon), summing to 7.8 min.", "r²SCAN single point, 2 runs (20 atoms, spin-polarised, light settings): 22 s (98 k-points) and 23 s (96 k-points) on 16 vCPUs (Intel Xeon).", "r²SCAN relaxation (10 atoms, 196 k-points, 5 steps): 46 s on 4 vCPUs (Intel Xeon).", "r²SCAN single point with band energies (10 atoms, 256 k-points, bands at 115 k-points): 22 s on 16 vCPUs (Intel Xeon).", "Together these used 53 vCPU-minutes."]}}